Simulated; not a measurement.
{"formula": "Ti6PdSb", "space_group": "Pm-3", "property": "relaxed structure and formation energy", "method": {"name": "r²SCAN", "program": "dft", "known_error": "On alloys and other crystals with few anions or none in our tests, it missed measured formation enthalpies by 0.05 eV per atom and volumes by 1.5% on average. Its competing phases and elements may have used any of our builds. Put on one zero, their energies agreed within 0.13 meV per atom in nine of ten, but about one magnetic run in fifty ended in another state."}, "notes": ["A learned potential took the relaxation's first steps, and DFT finished it. No distortion of lower symmetry was looked for, except any that an order of spins or orbitals brings, so the crystal may be unstable against one.", "The values with spin–orbit coupling rest on a further run, with no atom moved and the spins started along c. All the others leave it out.", "The hull is built from a list of measured and predicted phases of these elements, in the same method. Most of those were relaxed by a learned potential and then loosely by DFT, which in a few left the potential's cell as it was.", "In our tests the cohesive energies of 22 transition metals missed by 0.4 eV per atom on average, and a compound carries its elements' errors in proportion.", "The states at the Fermi level are averaged over about 0.1 eV.", "The formation energy is relative to ω-Ti (lower in r²SCAN than its usual form), fcc Pd (ferromagnetic in r²SCAN, unlike the real metal; the moments lower that metal by about 10 meV per Pd atom) and rhombohedral Sb.", "Our list of phases has no other structure of this formula, so none was compared."], "caution": "Some of these results are doubtful; see the notes after them.", "values": {"formation_energy_eV_per_atom": -0.389, "energy_above_hull_meV_per_atom": 4, "cohesive_energy_eV_per_atom": 4.73, "band_gap_eV": 0.0, "states_at_fermi_level_per_eV_per_atom": 0.75, "unenhanced_sommerfeld_coefficient_mJ_per_K2_per_mol_of_atoms": 1.77, "density_g_per_cm3": 6.37, "volume_Å3_per_atom": 16.8, "magnetic_order": "antiferromagnetic", "kind_of_order_is_decided_in_this_method": false, "net_moment_μB_per_formula_unit": 0.0, "formation_energy_with_spin_orbit_eV_per_atom": -0.388, "band_gap_with_spin_orbit_eV": 0.0, "states_at_fermi_level_with_spin_orbit_per_eV_per_atom": 0.75, "dimensions_of_bonding": 3, "is_polar": false, "nearest_neighbours_Å": {"Ti–Ti": 2.47, "Ti–Pd": 2.84, "Ti–Sb": 2.88}, "neighbours": {"Ti": "10 Ti (1 at 2.47, 1 at 2.65 and 8 at 3.14 Å), 2 Pd at 2.84 Å and 2 Sb at 2.88 Å", "Pd": "12 Ti at 2.84 Å [distorted icosahedron]", "Sb": "12 Ti at 2.88 Å [icosahedron]"}, "lowest_mixture_of_other_formulas": [{"formula": "Ti3Pd", "space_group": "Pm-3n", "share_of_atoms": 0.5, "formation_energy_eV_per_atom": -0.342, "structure_is_from": "the Materials Project"}, {"formula": "Ti3Sb", "space_group": "Pm-3n", "share_of_atoms": 0.5, "formation_energy_eV_per_atom": -0.444, "structure_is_from": "the Materials Project"}], "energy_above_that_mixture_meV_per_atom": 4}, "structure": {"cell": {"a": 5.123}, "sites": [["Ti", "6f", 0.2411, 0, 0.5], ["Pd", "1a", 0, 0, 0], ["Sb", "1b", 0.5, 0.5, 0.5]], "relaxed_in": "r²SCAN", "before_relaxation": {"source": "a calculated one from the Open Quantum Materials Database", "space_group": "Pm-3", "cell": {"a": 5.112}, "sites": [["Ti", "6f", 0.2408, 0, 0.5], ["Pd", "1a", 0, 0, 0], ["Sb", "1b", 0.5, 0.5, 0.5]]}}, "notes_on_the_results": {"notes": ["The relaxed crystal is itself among the listed phases, one from OQMD.", "The magnetic order is undecided, since the lowest states are too close to rank with confidence. Only some starts reach its moments, and DFT often gives such a metal moments that the real one lacks, so this one's may not be real."]}, "run_times": {"relaxation_and_ground_state": ["The learned potential PET-MAD, first guess at the structure, which DFT may not use (8 atoms): 12 s on 4 vCPUs (Intel Xeon).", "r²SCAN single point, 14 runs: from 5 s (8 atoms, 5×5×5 k-mesh, spin-polarised) to 49 s (16 atoms, 128 k-points, spin-polarised, light settings) on 4 vCPUs, summing to 4.3 min.", "r²SCAN single point, 2 runs (8 atoms, 250 k-points, spin-polarised, light settings): 3 s each on one H100 GPU.", "r²SCAN single point (16 atoms, 432 k-points, spin-polarised): 30 s on 16 vCPUs (AMD EPYC).", "r²SCAN relaxation (8 atoms, 250 k-points, 5 steps): 8 s on 4 vCPUs (Intel Xeon 6975P-C).", "r²SCAN relaxation (16 atoms, 432 k-points, spin-polarised, 4 steps): 60 s on 16 vCPUs (AMD EPYC).", "r²SCAN single point with band energies (16 atoms, 432 k-points, bands at 154 k-points, spin-polarised): 37 s on 16 vCPUs (AMD EPYC).", "r²SCAN single point with density of states (16 atoms, 64 k-points, 512-point k-mesh for the density of states, spin-polarised): 13 s on 16 vCPUs (AMD EPYC).", "r²SCAN+SOC single point with density of states (16 atoms, 64 k-points, 512-point k-mesh for the density of states): 3.9 min on 16 vCPUs (AMD EPYC).", "Together these used 2.0 vCPU-hours and 6 s of an H100."]}}